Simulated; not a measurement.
{"formula": "Ni3Cu", "space_group": "P-6m2", "property": "surface energy and work function", "of": {"face": "(1 0 -1 1)", "terminations": ["Ni, with Ni at 0.18 Å and Cu at 0.34 Å beneath it as cut", "Ni, with Cu at 0.85 Å beneath it as cut"]}, "method": {"name": "r²SCAN on a slab", "program": "dft", "known_error": "In our r²SCAN tests on four faces of Fe and Ni, work functions were 0.25 to 1.0 eV too low, and Fe's mean surface energy matched measurement; other magnets' are untested."}, "notes": ["The slab was started in the crystal's magnetic order, and no other was tried at the face.", "The surface stress is rough: in our test on one face of a metal, it went from 0.8 to 1.9 N/m with the mesh and the thickness.", "The moments are sizes, for each element's outermost atoms, however deep those lie. Each is within a sphere whose radius is about 0.4 of its atom's shortest bond, so a change in that bond at the face changes the value by that alone.", "The cut breaks 38.4 Ni–Ni (2.46 to 2.47 Å), 14.4 Ni–Cu (2.52 Å) and 9.6 Cu–Cu (2.47 Å) bonds per nm², for the two new faces together.", "The slab's two sides differ, so its energy and stress are their means, and any pair of numbers is in the order of the terminations.", "The slab is bare and stoichiometric. A learned potential (PET-OMat) chose its cut and starting positions, from which r²SCAN relaxed it, with its middle held. A reconstruction may have been missed, and no other thickness was tried.", "The remaining notes are on the crystal's structure and ground state.", "r²SCAN can give a metal moments that are too large, or that the real one lacks, and can choose the wrong order."], "caution": "The crystal's structure or ground state is in some doubt; see the notes after the results.", "values": {"mean_surface_energy_J_per_m2": 2.15, "work_function_eV": [4.7, 4.69], "mean_tensile_surface_stress_averaged_over_directions_N_per_m": 1.8, "outer_atoms_move_out_from_slab_middle_A": [{"Ni": -0.15}, {"Ni": -0.15}], "moment_within_spheres_of_topmost_atoms_μB": [{"Ni": 0.89}, {"Ni": 0.88}], "their_moment_within_spheres_in_the_crystal_μB": [{"Ni": 0.79}, {"Ni": 0.71}]}, "structure": {"cell": {"a": 2.47, "c": 8.147}, "sites": [["Ni", "1a", 0, 0, 0], ["Ni", "2h", "1/3", "2/3", 0.2455], ["Cu", "1f", "2/3", "1/3", 0.5]], "relaxed_in": "r²SCAN", "starting_structure": "a calculated one from the Alexandria database", "slab": {"atoms": 20, "thickness_A": 10.3, "surface_cell": {"a": 2.47, "b": 8.51, "gamma": 81.7}}}, "ground_state": {"method": "r²SCAN", "program": "dft", "energy_above_hull_meV_per_atom": 37, "magnetic_order": "ferromagnetic", "kind_of_order_is_decided_in_this_method": false}, "notes_on_the_results": {"notes": ["Another cut of this face gives 2.16 J/m², as the mean of its two sides.", "The remaining notes are on the crystal's structure and ground state.", "Another structure of this formula, one from Alexandria in space group R-3m, lies 11 meV per atom below the crystal.", "The magnetic order is undecided, since the lowest states are too close to rank with confidence."]}, "run_times": {"this_property": ["The learned potential PET-OMat, first guess at the structure, which DFT may not use (4 atoms): 10 s on 4 vCPUs (AMD EPYC).", "The learned potential PET-OMat, screening and relaxations of candidate slabs, 3 runs (at most 96 atoms): from 29 s (1 face) to 1.8 min (14 faces) on 16 vCPUs (AMD EPYC), summing to 2.8 min.", "r²SCAN relaxation in a fixed cell, 4 runs (spin-polarised, cell with vacuum, 4 steps): from 17 s (8 atoms, 225 k-points) to 4.1 min (40 atoms, 45 k-points) on 16 vCPUs (AMD EPYC), summing to 8.2 min.", "r²SCAN single point, 4 runs (spin-polarised): from 39 s (4 atoms, 3,872 k-points) to 5.3 min (4 atoms, 4,928 k-points) on 4 vCPUs (AMD EPYC), summing to 9.8 min.", "r²SCAN single point, 4 runs (spin-polarised): from 1.9 min (20 atoms, 154 k-points, cell with vacuum) to 7.8 min (40 atoms, 88 k-points, cell with vacuum) on 16 vCPUs (AMD EPYC), summing to 17 min.", "Together these used 8.1 vCPU-hours.", "These runs were for 4 cuts of its faces together."]}}